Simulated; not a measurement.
{"formula": "NaTbS2", "space_group": "R-3m", "property": "large polarons", "method": {"name": "r²SCAN, by Fröhlich's model and Feynman's solution of it, from the band masses, the Born charges and the vibrations at Γ", "program": "our DFT code", "known_error": "In our tests on six simple semiconductors and halides, the electrons' coupling lay within 20% of the value that follows from measurements in five (listed by Devreese, arXiv:cond-mat/0004497) and was half of it in CuCl (whose measured phonon we took from memory), and holes, edges of d or f bands and compounds of Pb, Bi or Po weren't tested; none of those tests used our PAW files with 4f in the core."}, "notes": ["With 4f held in the core, the band edges are those of the other electrons, and the real crystal may have a 4f level between them.", "Masses are in electron masses, at the polar phonons' energy from each band edge, and α is the Fröhlich coupling. The model leaves out short-range forces, which can trap a carrier whatever its α.", "Here k is in the reciprocal vectors of the cell that is given.", "The remaining notes are on the crystal's structure and ground state.", "Tb is calculated as trivalent, with its 4f electrons held in the core, so their moment and levels are left out. Its PAW file is pslibrary's, regenerated with an added f projector that was set by agreement with VASP.", "The gap in r²SCAN is usually too narrow, but the 4f levels that are left out, above all Pr's and Tb's, can really lie inside a wide gap, and make the real one narrower still."], "caution": "The crystal's structure or ground state is in some doubt; see the notes after the results.", "structure": {"cell": {"a": 3.99, "c": 19.867}, "sites": [["Na", "3a", 0, 0, 0], ["Tb", "3b", 0, 0, 0.5], ["S", "6c", 0, 0, 0.2431]], "relaxed_in": "r²SCAN", "starting_structure": "a calculated one from the Materials Project"}, "values": {"electron_frohlich_coupling": 1.89, "electron_polaron_binding_meV": 73, "electron_polaron_mass_m_e": 0.8, "hole_frohlich_coupling": 2.29, "hole_polaron_binding_meV": 88, "hole_polaron_mass_m_e": 1.5, "mean_longitudinal_polar_phonon_meV": 38}, "ground_state": {"method": "r²SCAN", "program": "our DFT code", "energy_above_hull_meV_per_atom": 0, "magnetic_order_without_4f_moments": "none"}, "notes_on_the_results": {"notes": ["ε∞ is 4.83 and ε₀ is 12.9, and 1/ε∞ − 1/ε₀, as a mean over directions, is 0.129. The longitudinal polar modes that screen most lie at about 38 meV.", "Electrons, at the zone-boundary point k = (0, 0.5, 1): the conductivity mass is 0.53, and α uses ⟨√m⟩² = 0.59. Summed over the polar modes, α is 1.89, and with a mean phonon of 37 meV the length √(ħ/2mω) is 13.1 Å. The polaron is bound by 72.8 meV, and its mass is 0.80. With the band's anisotropy, the coupling is taken to add to the polaron's mass as α = 2.16 would in a round band. By direction and band, the masses run from about 0.33 to 1.7 or more, so one mass stands for them only roughly.", "Holes, at Γ: the conductivity mass is 0.87, and α uses ⟨√m⟩² = 0.85, over 2 bands. Summed over the polar modes, α is 2.29, and with a mean phonon of 37 meV the length √(ħ/2mω) is 11.0 Å. The polaron is bound by 88.0 meV, and its mass is 1.5. With the band's anisotropy, the coupling is taken to add to the polaron's mass as α = 2.69 would in a round band. The bands' mixing, which is left out, would make the polaron heavier. By direction and band, the masses run from about 0.24 to 3.1 or more, so one mass stands for them only roughly.", "The remaining notes are on the crystal's structure and ground state.", "Learned potentials relaxed some other structures of this formula and put them higher, and DFT didn't calculate them, so one may still be lower."]}, "run_times": {"this_property": ["Our DFT code, r²SCAN DFPT Γ-point phonons, permittivity and Born charges with their ground state (4 atoms, 108 k-points, 256-point k-mesh for the field's response in a reduced basis, 400-point k-mesh for the sum of the electric susceptibility): 1.7 min on 4 vCPUs (AMD EPYC).", "Our DFT code, r²SCAN single point with band energies, 2 runs (4 atoms, 108 k-points): 5 s (bands at 98 k-points) and 5 s (bands at 56 k-points) on 4 vCPUs (AMD EPYC).", "Together these used 7.5 vCPU-minutes."]}}